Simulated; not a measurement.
{"step": "MoOF* → MoO* + F*", "face": "Mo(110)", "about": "Part of a network of reactions for the thermal atomic layer deposition of Mo on itself. The slab was cut from the crystal at rev-vdW-DF2's lattice (a = 3.149 Å), and is 6.7 Å thick, with its lowest 50% of atoms held. In rev-vdW-DF2's tests of this slab with Cl, CO and an adatom, a finer k-mesh than the energies' moved an energy of adsorption by up to 0.03 eV (1.5%), a wider cell (where the site was the same) by 0.02 eV (0.8%), and more held layers by 0.02 eV (0.9%), where the percentages are of those energies' mean size. ", "method": "Plane-wave PAW DFT in our DFT code. rev-vdW-DF2 made the structures and vibrations, from starts that learned potentials proposed, and r²SCAN+rVV10, optB88-vdW and RPBE are single points on those structures. optB88-vdW is close kin to rev-vdW-DF2, so their agreement shows little, and RPBE has no dispersion, so it binds large fragments too weakly. A star marks what is adsorbed. Each fragment is alone in its cell on a clean face, where a film that grows is crowded and rough. Energies are electronic, with no zero-point energy unless they say so. The slab is Mo64, with its lowest 32 atoms held, in a cell of 1.12 nm² by 22.5 Å, with a dipole correction. Its k-mesh is 2×2 shifted for structures and 3×3 for energies, which are extrapolated from a Gaussian smearing of 0.2 eV. Each energy had a search for lower electronic states. rev-vdW-DF2's also tested for a magnet, and the other methods have spin only where it found one. Wavenumbers are with the slab held still, so by the reduced mass the stretch of a bond to one of its atoms is too low, by up to about half where that atom is much the lighter. Reactants and products are each at their lowest found, and apart, from runs that aren't among those timed here. Atoms count as bonded within 1.22 times the sum of their covalent radii plus 0.1 Å, and hollows of different stacking aren't told apart.", "search": "The learned potential PET-MAD began 18 scans and 40 guesses with the bonds half made, and refined the lowest, which it also tried at 24 other places. Another learned potential climbed from 32 copies of the lowest tops. DFT tried 2 of the lowest paths, and a lower one may exist. Moves between sites and conformers are taken to be faster than the step. One calculator jumped between all these structures, which is the likely cause of any warning on its trajectory's energy.", "known_errors": ["Against 15 barriers of small molecules on Ru, Rh, Ir and NiAl, derived from measurements (three are those of functionals that match molecular beams, one of them RPBE), the mean absolute error was 0.41 eV (46% of the mean size) in rev-vdW-DF2, 0.50 (55%) in r²SCAN+rVV10, 0.35 (39%) in optB88-vdW and 0.16 (18%) in RPBE. On average rev-vdW-DF2 put the 7 from the gas 0.56 eV (77%) too low, the 5 splittings on the surface 0.29 eV (31%) too low and the 3 recombinations 0.28 eV (22%) too high. In rev-vdW-DF2, 29 differences between them of over 0.2 eV (0.87 on average) were 58% off, and 86% had the right sign. So rev-vdW-DF2 missed our pass mark (0.2 eV and 25%, with differences under 50% off and 85% right in sign). RPBE met it. Trends between faces are barely tested. No measured case had a halogen, a precursor or a large ligand, or was on Mo or a silicide.", "In all 26 whole reactions that were checked against tabulated enthalpies (of metal halides, carbonyls and RuO₄), all four methods put the way from the gaseous precursor to the film too far uphill, by a mean 1.6 to 1.9 eV a molecule (47% to 57% of the mean size). Their spread doesn't show this error, and how it's shared among the steps is unknown.", "A random 162 steps were searched again on PET-MAD alone, about three times as hard and from another seed. In rev-vdW-DF2 its top was over 0.1 eV lower (about 14% of a typical barrier) in 24, and that much higher in 11. Only 10 of the lower ones were converged saddles that lead to the products, and those were at most 0.5 eV lower.", "As a test of the program alone, VASP made r²SCAN+rVV10 single points on the same structures for 1099 steps of smaller fragments without spin. Its barriers differed from our DFT code's by a mean 0.004 eV (0.6% of their mean size), and by at most 0.03."], "outcome": "The top is a saddle that was converged on DFT's forces, with a negative curvature along its mode. DFT relaxations from its two sides gave the structures before and after it. Those could stop at 0.05 eV/Å, so either may be a shelf and no true minimum.", "top_above_the_reactants_eV": {"rev-vdW-DF2": 0.78, "r²SCAN+rVV10": 0.76, "optB88-vdW": 0.76, "RPBE": 0.91, "range": "0.15 eV, 19% of their mean size (0.02 eV without RPBE)"}, "reaction_energy_eV": {"rev-vdW-DF2": 0.53, "r²SCAN+rVV10": 0.42, "optB88-vdW": 0.5, "RPBE": 0.72, "range": "0.30 eV, 55% of their mean size (0.11 eV without RPBE)", "signs": "agree"}, "rates": {"about": "By transition-state theory, at kT/h over the highest in free energy of the top and the two sides, with no tunnelling, diffusion or count of equivalent paths. Where two fragments meet, a constant is per site, and is to be multiplied by both coverages. The adsorbate's atoms vibrate harmonically on a rigid slab, with imaginary modes and those under 50 cm⁻¹ raised to that, which understates the entropy of what is loosely bound.", "°C": [200, 300, 400], "forward": {"rev-vdW-DF2_zero_point_change_to_the_top_eV": -0.02, "rev-vdW-DF2_prefactor_over_the_top_at_300_°C_per_s": "2.4e+12", "log10_rate_constant_per_s": {"rev-vdW-DF2": [4.3, 5.7, 6.7], "r²SCAN+rVV10": [4.5, 5.9, 6.9], "optB88-vdW": [4.5, 5.9, 6.9], "RPBE": [2.8, 4.5, 5.7], "range": [1.7, 1.4, 1.2], "range_without_RPBE": [0.2, 0.2, 0.2]}}, "backward": {"rev-vdW-DF2_zero_point_change_to_the_top_eV": -0.01, "rev-vdW-DF2_prefactor_over_the_top_at_300_°C_per_s": "4.4e+12", "log10_rate_constant_per_s": {"rev-vdW-DF2": [10.0, 10.5, 10.8], "r²SCAN+rVV10": [9.1, 9.8, 10.2], "optB88-vdW": [10.0, 10.5, 10.8], "RPBE": [10.7, 11.0, 11.3], "range": [1.6, 1.2, 1.1], "range_without_RPBE": [0.9, 0.7, 0.6]}}}, "in_rev-vdW-DF2": {"apart": {"MoOF*": "Mo to 4 Mo; O to 3 Mo", "MoO*": "Mo to 4 Mo; O to 3 Mo", "F*": "F to 3 Mo"}, "along_the_path": {"before": {"eV_against_the_top_on_the_structures_mesh": -0.58, "parting_Mo1–F2_Å": 1.99, "bonded": "Mo to 4 Mo; F to 1 Mo; O to 3 Mo"}, "top": {"eV_against_the_top_on_the_structures_mesh": 0.0, "parting_Mo1–F2_Å": 2.55, "bonded": "Mo to 4 Mo; F to 2 Mo; O to 2 Mo"}, "after": {"eV_against_the_top_on_the_structures_mesh": -0.21, "parting_Mo1–F2_Å": 3.56, "bonded": "Mo to 4 Mo; F to 3 Mo; O to 3 Mo"}}, "at_the_top": {"bonds_to_the_slab_Å": {"Mo1–Mo(s)": [2.38, 2.54, 2.59, 3.21], "F2–Mo(s)": [2.16, 2.38], "O3–Mo(s)": [2.04, 2.14]}, "own_bonds_Å": {"Mo1–F2": 2.55, "Mo1–O3": 1.98}, "bader_charge_e": -1.3, "bader_charges_e": {"Mo1": 0.52, "F2": -0.74, "O3": -1.07}, "work_function_eV": {"clean": 4.84, "with_it": 4.57}, "d_band_centre_of_the_bonded_atoms_when_clean_eV": -0.21, "largest_move_of_a_slab_atom_Å": 0.18, "wavenumbers_cm-1": "123i 92 108 131 231 290 347 417 517", "structure_Å": "Mo1 0.00 0.00 1.82; F2 -1.55 2.03 1.83; O3 0.68 -1.85 1.67; Mo(s) -1.65 0.79 0.07; Mo(s) -0.73 -1.76 0.07; Mo(s) 1.21 0.86 -0.04; Mo(s) 2.06 -1.83 0.17; Mo(s) -2.52 3.35 0.10"}}, "run_times": ["a search for a fragment's poses with the learned potential PET-MAD (67 atoms): 117 s on 16 vCPUs (AMD EPYC).", "a search for a step's saddles with the learned potential PET-MAD (67 atoms): 478 s on 16 vCPUs (AMD EPYC).", "rev-vdW-DF2 search for a saddle and its ends in our DFT code, with the learned potential PET-MAD choosing the steps (67 atoms): 784 s on 16 vCPUs (AMD EPYC).", "rev-vdW-DF2 relaxation of a slab in our DFT code (64 atoms): 29 s on 16 vCPUs (AMD EPYC).", "rev-vdW-DF2 single point on a slab in our DFT code, with a search for lower electronic states, 3 runs (64 to 67 atoms): 19 to 418 s each on 16 vCPUs (AMD EPYC).", "r²SCAN+rVV10 single point on a slab in our DFT code, with a search for lower electronic states, 2 runs (64 to 67 atoms): 123 to 175 s each on 16 vCPUs (AMD EPYC).", "optB88-vdW single point on a slab in our DFT code, with a search for lower electronic states, 2 runs (64 to 67 atoms): 37 to 60 s each on 16 vCPUs (AMD EPYC).", "RPBE single point on a slab in our DFT code, with a search for lower electronic states, 2 runs (64 to 67 atoms): 32 to 41 s each on 16 vCPUs (AMD EPYC).", "searches for saddles and their ends with a learned potential, and not DFT (67 atoms): 14 s on one shared H100.", "rev-vdW-DF2 force constants of an adsorbate by finite differences in our DFT code (67 atoms): 281 s on 16 vCPUs (AMD EPYC)."]}